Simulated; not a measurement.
{"formula": "Zn2SiO4", "space_group": "I-42m", "property": "relaxed structure and formation energy", "method": {"name": "r²SCAN", "program": "dft", "known_error": "On oxides and halides in our tests, it missed measured formation enthalpies by 0.07 eV per atom and volumes by 1% on average. Its competing phases and elements may have used any of our builds. Put on one zero, their energies agreed within 0.13 meV per atom in nine of ten, but about one magnetic run in fifty ended in another state."}, "notes": ["A learned potential took the relaxation's first steps, and DFT finished it. No distortion of lower symmetry was looked for, except any that an order of spins or orbitals brings, so the crystal may be unstable against one.", "The hull is built from a list of measured and predicted phases of these elements, in the same method. Most of those were relaxed by a learned potential and then loosely by DFT, which in a few left the potential's cell as it was.", "The formation energy is relative to hcp Zn, diamond Si and O₂ molecules.", "The gap in r²SCAN is typically 20 to 30% too narrow, by our tests."], "values": {"formation_energy_eV_per_atom": -2.233, "energy_above_hull_meV_per_atom": 30, "cohesive_energy_eV_per_atom": 4.94, "band_gap_eV": 3.29, "gap_is_direct": false, "least_direct_gap_eV": 3.81, "density_g_per_cm3": 4.31, "volume_Å3_per_atom": 12.28, "magnetic_order": "none", "dimensions_of_bonding": 3, "is_polar": false, "nearest_neighbours_Å": {"Si–O": 1.63, "Zn–O": 1.97}, "neighbours": {"Zn": "4 O at 1.97 Å [ZnO₄ tetrahedron, angles 105 to 120°]", "Si": "4 O at 1.63 Å [SiO₄ tetrahedron]", "O": "1 Si at 1.63 Å and 2 Zn at 1.97 Å"}, "shortest_distances_of_other_pairs_Å": {"Zn–Si": 3.05, "Zn–Zn": 3.34}, "lowest_mixture_of_other_formulas": [{"formula": "ZnO", "space_group": "P6_3mc", "share_of_atoms": 0.571, "formation_energy_eV_per_atom": -1.636, "structure_is_from": "the Materials Project"}, {"formula": "SiO2", "space_group": "P3_221", "share_of_atoms": 0.429, "formation_energy_eV_per_atom": -3.021, "structure_is_from": "the Materials Project"}], "energy_above_that_mixture_meV_per_atom": -3}, "measured": ["Measured on Zn2SiO4 (willemite, R-3): band gap 5.4 eV.", "Measured on Zn2SiO4 (willemite, R-3): density 3.9 g/cm³.", "Measured on Zn2SiO4 (willemite, R-3): density 4 g/cm³.", "Measured on Zn2SiO4 (phenakite type, R-3): formation enthalpy -1636.8 kJ/mol, or -2.4235 eV/atom.", "Measured on Zn2SiO4 (R-3): formation enthalpy -2.4233 eV/atom (298 K).", "Measured on Zn2SiO4 (R-3): formation enthalpy -1636.7 kJ/mol (298 K).", "Measured on Zn2SiO4 (R-3): volume 12.46 Å³/atom (diffraction).", "Measured on Zn2SiO4 (R-3): volume 12.52 Å³/atom (diffraction)."], "structure": {"cell": {"a": 4.727, "c": 7.692}, "sites": [["Zn", "4d", 0, 0.5, 0.25], ["Si", "2a", 0, 0, 0], ["O", "8i", 0.2, 0.2, 0.1215]], "relaxed_in": "r²SCAN", "before_relaxation": {"source": "a calculated one from the Alexandria database", "space_group": "I-42m", "cell": {"a": 4.799, "c": 7.802}, "sites": [["Zn", "4d", 0, 0.5, 0.25], ["Si", "2a", 0, 0, 0], ["O", "8i", 0.1991, 0.1991, 0.1211]]}}, "notes_on_the_results": {"notes": ["Through its 4 O, Zn shares corners with 4 Zn (Zn–O–Zn 116°) and 4 Si. Through its 4 O, Si shares corners with 8 Zn.", "The crystal lies 30 meV per atom above another structure of this formula, a measured one (COD 9007627) in space group R-3. That structure has a formation energy of −2.263 eV per atom and 12.4 Å³ per atom, and is listed with 42 atoms in its primitive cell. On its own mesh of k-points, that structure's gap is 3.5 eV in r²SCAN.", "No moments survive from a start with parallel spins.", "The band gap is indirect, from the zone-boundary point k = (0.5, 0.5, 0) to Γ. The least direct gap lies at Γ. Here k is in the reciprocal axes of the conventional cell."]}, "run_times": {"relaxation_and_ground_state": ["The learned potential PET-MAD, first guess at the structure, which DFT may not use (7 atoms): 10 s on 4 vCPUs (Intel Xeon).", "r²SCAN single point, 2 runs (7 atoms): 8 s (5×5×5 k-mesh, spin-polarised) and 9 s (432 k-points) on 4 vCPUs (AMD EPYC).", "r²SCAN relaxation (7 atoms, 5×5×5 k-mesh, 6 steps): 9 s on 4 vCPUs (AMD EPYC).", "r²SCAN single point with band energies, 2 runs (7 atoms, 5×5×5 k-mesh): 6 s (bands at 7 k-points) and 10 s (bands at 70 k-points) on 4 vCPUs (AMD EPYC).", "Together these used 3.5 vCPU-minutes."]}}